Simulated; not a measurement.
{"formula": "SrCoF5", "space_group": "C2/c", "property": "relaxed structure and formation energy", "method": {"name": "r²SCAN+U (U = 2.3 eV on Co)", "program": "dft", "known_error": "On oxides and halides with a U in our tests, it missed measured formation enthalpies by 0.03 eV per atom and volumes by 1% on average. Its competing phases and elements may have used any of our builds. Put on one zero, their energies agreed within 0.13 meV per atom in nine of ten, but about one magnetic run in fifty ended in another state."}, "notes": ["A learned potential took the relaxation's first steps, and DFT finished it. No distortion of lower symmetry was looked for, except any that an order of spins or orbitals brings, so the crystal may be unstable against one.", "The hull is built from a list of measured and predicted phases of these elements, in the same method. Most of those were relaxed by a learned potential and then loosely by DFT, which in a few left the potential's cell as it was.", "The energies of the metals with a U, and of O₂, F₂ and Cl₂, each have a shift that is fitted to measured formation enthalpies.", "In our tests on fluorides of Cr and Co, the method favoured the metal's higher valence by about 0.2 eV per metal atom, which bears on the energy above the hull.", "A label such as F1 counts that element's sites, in the structure's order.", "The formation energy is relative to fcc Sr (ferromagnetic in r²SCAN, unlike the real metal; the moments lower that metal by about 8 meV per Sr atom), Co's fitted energy and F₂'s fitted energy.", "In our tests on five chlorides and bromides, the gap in r²SCAN with a U was up to 1.5 eV too narrow. We have tested no fluoride, whose gap may be several eV too narrow.", "r²SCAN+U can choose the wrong magnetic order, or give one to a crystal that really has none."], "caution": "Some of these results are doubtful; see the notes after them.", "values": {"formation_energy_eV_per_atom": -3.055, "energy_above_hull_meV_per_atom": 0, "band_gap_eV": 2.69, "gap_is_direct": true, "least_direct_gap_eV": 2.69, "density_g_per_cm3": 3.63, "volume_Å3_per_atom": 15.81, "magnetic_order": "antiferromagnetic", "kind_of_order_is_decided_in_this_method": true, "net_moment_μB_per_formula_unit": 0.0, "dimensions_of_bonding": 3, "is_polar": false, "nearest_neighbours_Å": {"Co–F": 1.82, "Sr–F": 2.42}, "neighbours": {"Sr": "7 F at 2.42 to 2.58 Å [distorted SrF₇ pentagonal bipyramid]", "Co": "6 F (2 at 1.82, 2 at 1.95 and 2 at 2.01 Å) [CoF₆ octahedron, uneven bonds, angles 85 to 95°]", "F1": "2 Co at 2.01 Å (154° apart) and 1 Sr at 2.58 Å", "F2": "1 Co at 1.95 Å and 2 Sr at 2.43 and 2.47 Å", "F3": "1 Co at 1.82 Å and 1 Sr at 2.42 Å"}, "shortest_distances_of_other_pairs_Å": {"Sr–Co": 3.6, "Co–Co": 3.91, "Sr–Sr": 3.97}, "lowest_mixture_of_other_formulas": [{"formula": "Sr5Co2F16", "space_group": "Ccce", "share_of_atoms": 0.657, "formation_energy_eV_per_atom": -3.522, "structure_is_by_analogy": true}, {"formula": "CoF3", "space_group": "C2/c", "share_of_atoms": 0.343, "formation_energy_eV_per_atom": -2.131}], "energy_above_that_mixture_meV_per_atom": -10}, "structure": {"cell": {"a": 9.311, "b": 6.69, "c": 7.828, "beta": 114.82}, "sites": [["Sr", "4e", 0, 0.4514, 0.25], ["Co", "4a", 0, 0, 0], ["F", "4e", 0, 0.0664, 0.25], ["F", "8f", 0.0124, 0.2887, 0.9728], ["F", "8f", 0.2151, 0.0189, 0.6098]], "relaxed_in": "r²SCAN+U (U = 2.3 eV on Co)", "before_relaxation": {"source": "a calculated one from the Alexandria database", "space_group": "C2/c", "cell": {"a": 9.403, "b": 6.757, "c": 7.925, "beta": 114.95}, "sites": [["Sr", "4e", 0, 0.4529, 0.25], ["Co", "4a", 0, 0, 0], ["F", "4e", 0, 0.0718, 0.25], ["F", "8f", 0.011, 0.2889, 0.9724], ["F", "8f", 0.2145, 0.0167, 0.6097]]}}, "notes_on_the_results": {"notes": ["Through its 7 F, Sr shares edges with 2 Sr and 2 Co, and corners with 4 Co. Through its 6 F, Co shares edges with 2 Sr, and corners with 4 Sr and 2 Co (Co–F–Co 154°).", "Learned potentials relaxed some other structures of this formula and put them higher, and DFT didn't calculate them, so one may still be lower. The nearest is in space group P2_1/c, and is estimated to lie about 20 meV per atom higher.", "The relaxed crystal is itself among the listed phases, one built by analogy.", "Occupations of the d shells' natural orbitals, out of 1 for each spin, with U = 2.3 eV on Co: Co, majority 1.00, 0.99 × 4 and minority 1.00, 0.30, 0.17, 0.13, 0.12.", "The electrons with a U may settle in several states, and this is the lowest that a search found in this cell.", "The band gap is direct, at the zone-boundary point k = (0.5, 0.5, −0.5). Here k is in the reciprocal axes of the conventional cell."]}, "run_times": {"relaxation_and_ground_state": ["The learned potential PET-OMat, first guess at the structure, which DFT may not use (14 atoms): 15 s on 4 vCPUs (AMD EPYC).", "r²SCAN+U single point, 11 runs (14 atoms): from 8 s (48 k-points, light settings) to 37 s (48 k-points, spin-polarised) on 4 vCPUs (AMD EPYC), summing to 3.2 min.", "r²SCAN+U single point, 9 runs (spin-polarised): from 8 s (28 atoms, 24 k-points, light settings) to 18 s (14 atoms, 192 k-points) on 16 vCPUs (AMD EPYC), summing to 2.0 min.", "r²SCAN+U search for the lowest filling of the orbitals, 3 runs (14 atoms, spin-polarised, light settings): from 17 s (15 k-points) to 5.0 min (12 k-points) on 4 vCPUs (AMD EPYC), summing to 5.8 min.", "r²SCAN+U relaxation, 4 runs (14 atoms, 48 k-points): from 9 s (6 steps) to 15 s (spin-polarised, 8 steps) on 16 vCPUs (AMD EPYC), summing to 53 s.", "r²SCAN+U single point with band energies, 3 runs (14 atoms, 192 k-points, spin-polarised): from 28 s (bands at 76 k-points) to 37 s (bands at 181 k-points) on 16 vCPUs (AMD EPYC), summing to 94 s.", "Together these used 1.8 vCPU-hours."]}}